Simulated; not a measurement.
{"material": "amorphous SiO₂/largely crystalline HfO₂ with an oxide layer of 50% Dy and 50% Pa", "family": "dipole layers between amorphous silica and largely crystalline hafnia", "design": {"dopant": "Dy", "codopant": "Pa", "share": 50}, "added_cations_1e14_per_cm2": {"Dy": 3.63, "Pa": 3.63}, "method": "Learned potentials made this structure. NEP89 quenched the two films, and PET-MAD relaxed them, and then, with every mass set to 25 u, melted the middle of the stack at 5000 K, held it at 3200 K for 4.5 ps, cooled it to 1400 K in 9 ps and then to 100 K, and relaxed it. r²SCAN in our DFT code at 500 eV (PAW, Γ point, dipole correction) then relaxed it for up to 12 steps, towards 0.12 eV/Å. Atoms tagged 0 stayed where the potentials put them, and those tagged 2 moved as one body. The undoped stacks' and crystalline oxides' values were calculated beforehand in our DFT code, with the same PAW files. A threshold shift is the vacuum step of a blank, which is the same stack with a layer of HfO₂, less this stack's. The learned potential is poor for open 4f shells, so it melted Y in place of Dy, and only the DFT relaxation tells the two apart. There Dy is trivalent, with its 4f electrons held in the core, so their levels are left out of the gap.", "check_against_measurements": "This method missed its check: for six elements, differences between mean shifts were 0.32 V off, where 0.25 was allowed and predicting no change gives 0.44. That supports a large change's direction, and not its size. The other quantities are unchecked. Measured with Dy alone, in other stacks: about −0.25 V from a 1 nm cap, of which an unknown share reached the interface (Van Elshocht et al., Journal of Vacuum Science and Technology B 27, 209, 2009). No measured shift was compared for Pa.", "limits": "There is no silicon channel, gate metal or fixed charge, and the layer was put at the interface by hand. The potentials have no explicit long-range electrostatics. PET-MAD's energies favour large dipoles more than r²SCAN's do, so it probably exaggerates differences between layers. The slab's free faces can set its gap. The melt's height is fixed by an assumed volume for each oxide, which the added thickness mostly repeats.", "note": "This is one small glass. Its step scatters from glass to glass by 0.6 to 1.2 V, depending on the layer, so only the mean of many is a prediction. A state's shares are as our DFT code divides it among the atoms, and another division would give other shares.", "caution": "Some of these results are doubtful; see the notes after them.", "zero_of_the_shifts": "The blank only adds HfO₂ to HfO₂, which should shift nothing, yet its vacuum step lies 0.26 ± 0.05 V from that of the stack with no layer, for an unknown cause. So the zero of these shifts is unsure by about that much, and those from the blank were mostly more negative than the measured ones. This layer's mean shift is negative from the blank and positive from the stack with no layer, so the calculation doesn't show which way it moves a threshold.", "threshold_shift_of_all_cells_V": {"mean": -0.192, "standard_error": 0.068, "cells": 128, "mean_from_the_stack_with_no_layer": 0.073}, "r2SCAN": {"vacuum_step_hafnia_less_silica_eV": -0.12, "slab_gap_eV": 2.853, "highest_filled_state_shares": {"O": 0.95, "Si": 0.02, "Hf": 0.0, "Dy": 0.02, "Pa": 0.01}, "lowest_empty_state_shares": {"O": 0.11, "Si": 0.0, "Hf": 0.01, "Dy": 0.0, "Pa": 0.88}, "threshold_shift_V": -1.671, "largest_force_left_eV_per_angstrom": 0.12, "dopants": {"Dy": {"effective_coordination_number": 5.15, "oxygen_bond_angstrom": 2.258, "share_of_its_oxygens_on_Si": 0.53, "share_of_its_oxygens_on_Hf": 0.26}, "Pa": {"effective_coordination_number": 4.83, "oxygen_bond_angstrom": 2.163, "share_of_its_oxygens_on_Si": 0.23, "share_of_its_oxygens_on_Hf": 0.64}}, "Si_O_Si_bridges": 41, "oxygens_on_one_Si": 13, "O_O_bonds": 0}, "structure_from_the_learned_potentials": {"cell_angstrom": [10.5, 10.5, 30.0], "elements": "O O Si O Si O Si O O O O Si O Si O O Si O O O O O O Si O O O O Si O O O Si Si Si O O Si O O Si O Si O O Si Si O O Si O Si Si O Si Si O O O O O O O O O O O Si O O Si Si Hf O O Hf O Hf Hf O O O O O O Hf O Hf O O O O O Hf Hf O Hf Hf O O Hf Hf O O Hf Hf Hf O O Hf O Hf O O O O O O Hf Hf O O O Hf O Hf O O O O O O O O O O O O Hf O O O Hf Hf Dy Pa O O O Pa Pa O Dy O O Dy O O Dy O O O Pa O O O O O", "tags": "111000110001001010101111110011110111101001001100010100001011100110110101222222112212222211212222122111211211212111222212121211211121111121121121111111111111111111111111", "positions_angstrom": [[9.068, 5.847, 13.209], [5.784, 5.03, 10.344], [10.3, 9.517, 13.548], [10.055, 2.446, 9.192], [4.059, 4.326, 6.242], [10.076, 6.903, 8.033], [5.305, 4.806, 11.861], [5.468, 9.048, 14.005], [9.13, 8.247, 6.155], [6.52, 6.773, 7.997], [8.006, 0.011, 6.087], [3.947, 8.256, 10.266], [5.602, 4.932, 6.176], [1.937, 6.441, 5.934], [1.111, 7.153, 9.944], [5.473, 0.71, 6.824], [7.764, 5.259, 13.903], [7.048, 4.171, 8.229], [9.577, 9.087, 12.104], [9.766, 10.467, 7.94], [8.81, 0.255, 10.323], [5.476, 8.129, 9.901], [4.177, 8.73, 11.854], [3.114, 0.765, 9.631], [6.627, 4.689, 12.845], [10.097, 0.627, 13.966], [3.003, 5.303, 5.396], [2.064, 6.485, 7.559], [5.548, 9.635, 12.549], [8.303, 3.941, 14.711], [1.742, 4.313, 9.436], [4.314, 5.815, 12.596], [3.913, 1.186, 6.668], [8.392, 9.362, 11.06], [7.125, 4.129, 9.879], [5.468, 0.779, 12.433], [1.359, 9.145, 13.43], [9.46, 9.825, 6.45], [8.456, 4.822, 10.369], [7.665, 1.368, 8.281], [1.809, 9.397, 6.191], [8.137, 8.077, 10.002], [6.841, 5.403, 7.173], [6.835, 9.361, 8.2], [6.958, 9.386, 11.803], [0.871, 2.938, 10.126], [6.793, 7.977, 9.055], [0.389, 10.054, 5.666], [3.007, 0.001, 5.959], [5.423, 1.99, 11.341], [3.948, 2.685, 5.95], [2.794, 5.398, 8.866], [1.074, 7.456, 8.394], [0.328, 6.162, 5.629], [9.141, 1.09, 8.956], [9.542, 6.713, 6.507], [5.271, 10.252, 16.486], [3.537, 4.511, 7.722], [4.498, 1.318, 10.21], [6.736, 2.651, 10.591], [0.393, 3.641, 11.449], [3.166, 1.264, 8.114], [1.465, 8.93, 7.754], [1.846, 1.601, 10.239], [3.521, 6.657, 9.667], [2.218, 7.992, 5.429], [6.122, 3.133, 15.991], [7.776, 3.148, 16.045], [8.254, 5.712, 6.394], [3.165, 9.592, 9.692], [6.946, 0.243, 7.33], [10.098, 1.406, 15.39], [9.839, 8.793, 24.167], [2.835, 2.295, 22.598], [8.084, 4.699, 24.594], [8.088, 0.885, 23.078], [9.834, 2.298, 22.595], [4.586, 0.885, 23.082], [1.61, 2.524, 17.13], [7.987, 1.055, 20.854], [2.836, 7.543, 22.582], [1.087, 9.937, 24.599], [5.965, 9.319, 19.374], [8.09, 9.942, 24.599], [9.838, 5.016, 22.779], [6.338, 8.794, 24.171], [6.336, 10.27, 22.789], [1.089, 6.131, 23.062], [1.702, 7.088, 15.566], [1.12, 3.567, 20.821], [4.584, 9.941, 24.604], [8.051, 6.272, 20.936], [9.842, 7.544, 22.579], [2.838, 3.549, 24.18], [6.337, 3.552, 24.175], [8.085, 2.256, 24.551], [2.697, 2.229, 20.471], [9.836, 3.55, 24.177], [9.839, 10.27, 22.783], [4.599, 6.757, 20.897], [4.918, 3.228, 17.796], [7.932, 5.047, 19.016], [4.588, 2.254, 24.555], [8.332, 3.521, 20.351], [6.434, 7.574, 20.365], [1.087, 0.884, 23.077], [9.952, 2.316, 20.377], [0.97, 8.736, 20.648], [1.087, 7.495, 24.537], [9.82, 7.495, 20.383], [1.088, 4.693, 24.595], [1.205, 4.871, 19.219], [0.423, 2.858, 15.363], [4.579, 1.542, 20.912], [6.337, 5.017, 22.774], [8.09, 7.501, 24.533], [6.332, 2.296, 22.595], [2.839, 5.014, 22.781], [2.755, 7.596, 20.524], [8.088, 6.134, 23.06], [2.505, 6.473, 18.874], [4.589, 4.698, 24.596], [8.179, 8.774, 20.506], [2.837, 8.792, 24.169], [1.086, 0.971, 20.939], [6.461, 2.403, 20.464], [1.083, 2.25, 24.552], [3.285, 9.421, 19.834], [0.248, 3.112, 18.577], [6.065, 1.55, 18.622], [6.339, 7.546, 22.581], [7.839, 9.158, 17.061], [2.305, 1.132, 18.7], [9.798, 0.734, 19.05], [4.542, 7.951, 17.451], [1.634, 4.723, 17.071], [4.591, 7.5, 24.533], [2.854, 4.397, 14.623], [3.111, 6.645, 16.962], [2.837, 10.268, 22.786], [4.46, 5.043, 16.95], [1.928, 9.011, 17.586], [4.588, 6.132, 23.06], [1.016, 10.029, 19.121], [6.159, 8.185, 15.841], [4.758, 4.788, 14.776], [9.886, 5.861, 19.055], [4.688, 3.279, 12.047], [3.144, 3.601, 19.062], [7.906, 10.16, 18.788], [0.535, 5.192, 14.882], [8.562, 1.711, 15.953], [10.436, 8.236, 16.51], [9.536, 8.718, 14.705], [3.559, 2.242, 16.73], [2.775, 7.572, 13.507], [1.116, 6.259, 20.95], [1.224, 6.051, 13.063], [10.208, 5.71, 11.3], [9.93, 8.681, 18.644], [4.204, 6.844, 15.123], [8.113, 3.966, 17.379], [4.166, 10.054, 18.019], [6.88, 6.688, 18.66], [0.512, 0.74, 16.572], [6.781, 6.089, 14.916], [6.005, 4.067, 19.406], [9.782, 6.135, 16.041]]}, "structure_after_r2SCAN": {"cell_angstrom": [10.5, 10.5, 30.0], "elements": "O O Si O Si O Si O O O O Si O Si O O Si O O O O O O Si O O O O Si O O O Si Si Si O O Si O O Si O Si O O Si Si O O Si O Si Si O Si Si O O O O O O O O O O O Si O O Si Si Hf O O Hf O Hf Hf O O O O O O Hf O Hf O O O O O Hf Hf O Hf Hf O O Hf Hf O O Hf Hf Hf O O Hf O Hf O O O O O O Hf Hf O O O Hf O Hf O O O O O O O O O O O O Hf O O O Hf Hf Dy Pa O O O Pa Pa O Dy O O Dy O O Dy O O O Pa O O O O O", "tags": "111000110001001010101111110011110111101001001100010100001011100110110101222222112212222211212222122111211211212111222212121211211121111121121121111111111111111111111111", "positions_angstrom": [[9.038, 5.726, 13.24], [5.788, 5.01, 10.357], [10.306, 9.415, 13.482], [10.055, 2.446, 9.192], [4.059, 4.326, 6.242], [10.076, 6.903, 8.033], [5.298, 4.746, 11.861], [5.51, 8.963, 13.997], [9.13, 8.247, 6.155], [6.52, 6.773, 7.997], [8.006, 0.011, 6.087], [3.937, 8.242, 10.272], [5.602, 4.932, 6.176], [1.937, 6.441, 5.934], [1.109, 7.148, 9.94], [5.473, 0.71, 6.824], [7.726, 5.153, 13.928], [7.048, 4.171, 8.229], [9.581, 8.966, 12.045], [9.766, 10.467, 7.94], [8.82, 0.228, 10.312], [5.453, 8.146, 9.86], [4.169, 8.663, 11.866], [3.101, 0.747, 9.631], [6.599, 4.588, 12.859], [10.077, 0.534, 13.814], [3.003, 5.303, 5.396], [2.064, 6.485, 7.559], [5.546, 9.575, 12.555], [8.257, 3.835, 14.735], [1.733, 4.303, 9.421], [4.295, 5.736, 12.606], [3.913, 1.186, 6.668], [8.39, 9.331, 11.04], [7.121, 4.105, 9.883], [5.446, 0.726, 12.43], [1.361, 9.037, 13.36], [9.46, 9.825, 6.45], [8.454, 4.786, 10.374], [7.665, 1.368, 8.281], [1.809, 9.397, 6.191], [8.134, 8.052, 9.983], [6.841, 5.403, 7.173], [6.835, 9.361, 8.2], [6.952, 9.361, 11.776], [0.869, 2.938, 10.129], [6.793, 7.977, 9.055], [0.389, 10.054, 5.666], [3.007, 0.001, 5.959], [5.416, 1.938, 11.334], [3.948, 2.685, 5.95], [2.79, 5.392, 8.87], [1.074, 7.456, 8.394], [0.328, 6.162, 5.629], [9.141, 1.09, 8.956], [9.542, 6.713, 6.507], [5.169, 9.986, 16.568], [3.537, 4.511, 7.722], [4.498, 1.282, 10.193], [6.721, 2.62, 10.58], [0.387, 3.636, 11.45], [3.166, 1.264, 8.114], [1.465, 8.93, 7.754], [1.84, 1.598, 10.234], [3.513, 6.638, 9.682], [2.218, 7.992, 5.429], [6.016, 2.957, 15.915], [7.669, 2.948, 15.983], [8.254, 5.712, 6.394], [3.14, 9.576, 9.707], [6.946, 0.243, 7.33], [10.01, 1.254, 15.266], [9.651, 8.407, 24.157], [2.648, 1.91, 22.589], [7.896, 4.314, 24.584], [7.9, 0.5, 23.069], [9.646, 1.912, 22.586], [4.398, 0.5, 23.072], [1.482, 2.24, 17.113], [7.792, 0.677, 20.805], [2.648, 7.158, 22.572], [0.899, 9.552, 24.589], [5.819, 8.977, 19.364], [7.902, 9.556, 24.59], [9.65, 4.63, 22.77], [6.15, 8.409, 24.161], [6.148, 9.884, 22.78], [0.901, 5.745, 23.052], [1.594, 6.878, 15.548], [0.95, 3.236, 20.81], [4.396, 9.555, 24.595], [7.859, 5.899, 20.925], [9.654, 7.158, 22.57], [2.65, 3.163, 24.17], [6.149, 3.166, 24.165], [7.897, 1.87, 24.541], [2.52, 1.905, 20.45], [9.648, 3.164, 24.168], [9.651, 9.884, 22.774], [4.412, 6.405, 20.881], [4.778, 2.962, 17.766], [7.766, 4.708, 19.045], [4.401, 1.868, 24.546], [8.154, 3.144, 20.336], [6.237, 7.213, 20.357], [0.9, 0.499, 23.068], [9.792, 1.978, 20.364], [0.784, 8.367, 20.701], [0.899, 7.109, 24.528], [9.653, 7.137, 20.398], [0.9, 4.308, 24.586], [1.036, 4.558, 19.204], [0.341, 2.696, 15.303], [4.386, 1.186, 20.887], [6.149, 4.631, 22.764], [7.902, 7.116, 24.523], [6.145, 1.911, 22.585], [2.651, 4.628, 22.772], [2.578, 7.258, 20.532], [7.9, 5.749, 23.05], [2.328, 6.17, 18.854], [4.401, 4.312, 24.586], [7.999, 8.402, 20.509], [2.649, 8.406, 24.16], [0.923, 0.627, 20.931], [6.269, 2.044, 20.45], [0.895, 1.865, 24.542], [3.06, 9.099, 19.861], [0.115, 2.781, 18.569], [5.84, 1.233, 18.614], [6.151, 7.161, 22.571], [7.792, 8.831, 17.047], [2.141, 0.812, 18.681], [9.66, 0.405, 19.033], [4.359, 7.722, 17.47], [1.468, 4.456, 17.033], [4.403, 7.115, 24.523], [2.779, 4.353, 14.635], [2.974, 6.393, 16.972], [2.649, 9.883, 22.776], [4.332, 4.795, 16.912], [1.764, 8.757, 17.602], [4.4, 5.747, 23.051], [0.88, 9.688, 19.192], [6.023, 8.026, 15.87], [4.706, 4.673, 14.764], [9.71, 5.52, 19.065], [4.665, 3.224, 12.029], [2.989, 3.273, 19.025], [7.809, 9.775, 18.834], [0.465, 5.006, 14.878], [8.45, 1.527, 15.764], [10.282, 8.055, 16.498], [9.527, 8.667, 14.656], [3.433, 1.944, 16.734], [2.712, 7.403, 13.514], [0.953, 5.896, 20.932], [1.156, 5.959, 13.061], [10.197, 5.703, 11.329], [9.765, 8.379, 18.691], [4.156, 6.68, 15.138], [7.982, 3.632, 17.396], [4.031, 9.795, 18.094], [6.687, 6.327, 18.662], [0.375, 0.534, 16.448], [6.711, 5.958, 14.929], [5.835, 3.731, 19.414], [9.707, 5.974, 16.029]]}, "notes_on_the_results": {"known_limit": "Where our DFT code holds a lanthanide's 4f shell in the core, it uses pslibrary's PAW files with an added f projector. That projector was set by agreement with VASP, so a repeat in VASP isn't wholly independent. "}, "run_times": ["melt and quench of 2 cells with the learned potential PET-MAD, 64 runs (168 atoms): 2,068 to 5,717 s each on 4 vCPUs (AMD EPYC, Intel Xeon).", "r²SCAN relaxation in our DFT code, 128 runs (168 atoms): 324 to 1,745 s each on 16 vCPUs (AMD EPYC, Intel Xeon).", "HSE06 single point in our DFT code, 4 runs (168 atoms): 558 to 1,203 s each on 16 vCPUs (AMD EPYC, Intel Xeon)."]}